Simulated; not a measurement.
{"property": "how strain changes a hop's barrier", "host": "fluorite-type NiSi2", "formula": "NiSi2", "defect": "As on a site of Si paired with a vacancy of Si", "symbol": "As_Si–v_Si", "method": "Plane-wave PAW DFT, in a supercell of 96 sites with 4×4×4 k-points, Methfessel–Paxton smearing of 0.2 eV and the defect's own symmetry, at 0 K and without vibrations, dispersion or spin–orbit coupling. The starts are the lowest form and the highest saddle of the lowest path for long-range travel that a search with elastic bands had found in r²SCAN, without strain and with an older build. That path keeps the vacancy within 3.9 Å of the guest. PBEsol relaxed the atoms to 0.005 eV/Å without strain, and to 0.01 at each strain of the series. The saddle, to twice those forces, came from a minimum-mode search on 2×2×2 k-points that tested its curvature and order once but not its ends, and was mostly followed by relaxations across that mode and our own Newton steps along it. r²SCAN and RPBE each moved the atoms again, without strain. Each method has its own lattice and elastic constants, and its cutoff's middle is 390 eV in PBEsol, 570 eV in r²SCAN and 390 eV in RPBE. Each relaxed cell was searched for lower electronic states of that symmetry. A strained one starts from the unstrained structure and magnetic order, so another form may come lower under strain. Dipoles come from the stress less the perfect supercell's, averaged over the defect's own symmetry.", "known_error": "This kind missed its check against measurements. The main methods missed five measured migration volumes, all small and four of them in metals, by 93% of their mean size on average, and one in its sign. PBEsol came within 15% on average of ten activation volumes of diffusion in Cu, Ag, Au and Al, but those are mostly the vacancy's formation. Five interstitials' anisotropies at rest in bcc metals came within 4% on average, though four were measured only as one range. No compound or saddle's anisotropy was checked. The k-mesh suits the barrier and the migration volume, in which its error mostly cancels, but is coarse for each state's own relaxation volume and dipole. ", "definitions": "Strain and stress are positive in tension. The conventional cell's a lies along x and its b in the plane of x and y, and tensors are listed as xx, yy, zz, yz, xz and xy. The elastic dipole is minus the formation energy's slope in the strain, with the atoms' chemical potentials fixed. The relaxation volume is that energy's slope in the pressure, where 1 Å³ is 6.24 meV/GPa. It's the crystal's change of volume at a fixed number of sites. An atom's listed neighbours are only its nearest, and may leave out bonds that are over about a tenth longer. So these volumes and the series leave out the new site that a vacancy's atom may take elsewhere, which its formation volume and enthalpy would include. The barrier is the saddle's energy over the lowest form's, which needn't lie beside it, and leaves out the defect's formation. The migration dipole is the saddle's less the mean over the lowest form's orientations, and a positive migration volume means that pressure raises the barrier. Under biaxial strain the crystal is a film on the named plane with a free face, and under uniaxial stress a bar along the named direction with free sides, both by linear elasticity. Slopes are for the printed orientation under each equivalent plane or direction. The series takes at each sign the one that lowers the energy most, as if the defect could turn, and does so for the form and the saddle separately, so it gives the easiest copy of this hop, which needn't be enough for long-range travel. The barrier's slopes hold only while a strain splits the lowest form's orientations by less than kT.", "notes": [], "host_crystal": {"space_group": "Fm-3m", "a_b_c_Å": {"PBEsol": [5.39, 5.39, 5.39], "r²SCAN": [5.386, 5.386, 5.386], "RPBE": [5.479, 5.479, 5.479]}, "volume_per_atom_Å3": {"PBEsol": 13.05, "r²SCAN": 13.02, "RPBE": 13.7}, "bulk_modulus_GPa": {"PBEsol": 160, "r²SCAN": 162, "RPBE": 138}, "elastic_constants_in_PBEsol_GPa": {"C11": 198, "C12": 141, "C44": 81}}, "lowest_form": {"structure_in_PBEsol": {"point_group_within_0.04_Å": "mm2", "in_words": "One As has 4 Ni at 2.37 to 2.46 Å, and lies 0.18 Å from a site of Si, which in the perfect crystal has 4 neighbours at a mean 2.33 Å. A site of Si, which in the perfect crystal has 4 neighbours at a mean 2.33 Å, is empty, with 4 Ni at 2.42 to 2.49 Å from its middle.", "nearest_atoms_Å": ["As 0.00 0.00 -1.26", "Ni 1.46 -1.46 -0.12", "Ni -1.46 1.46 -0.12", "Ni 1.40 1.40 2.65", "Ni -1.40 -1.40 2.65", "Ni -1.36 -1.36 -2.79", "Ni 1.36 1.36 -2.79"]}, "Bader_charges_and_volumes_in_PBEsol": "As -0.07 e and 17.7 Å³; the perfect host's Ni -0.98 e and 13.4 Å³; the perfect host's Si +0.49 e and 12.9 Å³", "elastic_dipole_eV": {"PBEsol": [-4.6, -4.6, -7.5, 0.0, 0.0, -1.5], "r²SCAN": [-4.2, -4.2, -7.6, 0.0, 0.0, -1.7], "RPBE": [-3.1, -3.1, -5.6, 0.0, 0.0, -1.7]}, "relaxation_volume_Å3": {"PBEsol": -5.6, "r²SCAN": -5.3, "RPBE": -4.6}}, "saddle": {"structure_in_PBEsol": {"point_group_within_0.04_Å": "1", "in_words": "One As has 4 Ni at 2.38 to 2.45 Å, and lies on a site of Si, which in the perfect crystal has 4 neighbours at a mean 2.33 Å. One Si lies between the sites, with 2 Ni at 2.14 Å. A site of Si, which in the perfect crystal has 4 neighbours at a mean 2.33 Å, is empty, with 4 Ni at 2.37 to 2.50 Å from its middle. A site of Si, which in the perfect crystal has 4 neighbours at a mean 2.33 Å, is empty, with 4 Ni at 2.33 to 2.55 Å from its middle.", "nearest_atoms_Å": ["As 0.05 -1.02 -2.00", "Si -0.17 0.33 0.83", "Ni 1.57 0.34 2.06", "Ni -1.48 0.41 -0.87", "Ni -1.31 -2.31 1.95", "Ni -1.32 3.02 1.98", "Ni 1.51 -2.45 -0.77", "Ni 1.45 3.10 -0.80", "Ni 1.42 0.36 -3.46", "Ni -1.32 -2.41 -3.48"]}, "Bader_charges_and_volumes_in_PBEsol": "As -0.08 e and 17.2 Å³; Si +0.64 e and 15.2 Å³", "elastic_dipole_eV": {"PBEsol": [-1.7, -3.6, -4.1, 0.4, 1.3, -1.0], "r²SCAN": [-0.5, -2.6, -3.7, 0.4, 1.0, -1.2], "RPBE": [-0.2, -2.4, -2.4, 0.2, 1.2, -1.2]}, "relaxation_volume_Å3": {"PBEsol": -3.2, "r²SCAN": -2.3, "RPBE": -1.9}}, "hop": {"largest_moves_between_its_ends": "Si by (0.0, -2.6, 0.1) Å", "barrier_eV": {"PBEsol": 1.32, "r²SCAN": 1.47, "RPBE": 1.28}, "migration_dipole_eV": {"PBEsol": [3.9, 2.0, 1.5, 0.4, 1.3, -1.0], "r²SCAN": [4.8, 2.8, 1.7, 0.4, 1.0, -1.2], "RPBE": [3.7, 1.5, 1.5, 0.2, 1.2, -1.2]}, "migration_volume_Å3": {"PBEsol": 2.5, "r²SCAN": 3.1, "RPBE": 2.6}, "slopes_of_the_barrier": {"meV_per_%_of_biaxial_strain": {"(0 0 1)": {"PBEsol": -38, "r²SCAN": -52, "RPBE": -31}, "(0 1 0)": {"PBEsol": -25, "r²SCAN": -27, "RPBE": -32}, "(1 0 0)": {"PBEsol": 21, "r²SCAN": 23, "RPBE": 23}}, "meV_per_%_of_strain_under_uniaxial_stress": {"[1 0 0]": {"PBEsol": -24, "r²SCAN": -30, "RPBE": -25}, "[0 1 0]": {"PBEsol": 2, "r²SCAN": -1, "RPBE": 7}, "[0 0 1]": {"PBEsol": 10, "r²SCAN": 14, "RPBE": 7}}}, "classical_rates_with_an_assumed_prefactor_of_1e13_per_s": {"at_400_°C": {"log10_of_hops_per_s": {"PBEsol": 3.1, "r²SCAN": 2.0, "RPBE": 3.4}, "factor_at_1_GPa_of_pressure": {"PBEsol": 0.77, "r²SCAN": 0.72, "RPBE": 0.75}, "range_of_the_methods_in_decades": 1.4}}}, "agreement_of_the_methods": "Each of the defect's volumes and slopes has 3 methods. Of the 8 that aren't close to zero, they agree on every sign, and their range is a median 20% of the largest size.", "series_in_PBEsol": {"hydrostatic_pressure": {"volume_change_%": [-1.5, 0.0, 1.5], "pressure_GPa": [2.49, 0.0, -2.32], "lowest_form": {"mean_distance_from_As_to_its_4_nearest_Ni_Å": [2.397, 2.41, 2.423], "mean_distance_from_an_empty_site_of_Si_to_its_neighbours_Å": [2.434, 2.45, 2.467]}, "saddle": {"mean_distance_from_As_to_its_4_nearest_Ni_Å": [2.398, 2.411, 2.424], "mean_distance_from_an_empty_site_of_Si_to_its_neighbours_less_any_that_has_left_its_site_Å": [2.434, 2.45, 2.466]}, "barrier_eV": [1.354, 1.317, 1.28]}, "biaxial_strain_on_(0 0 1)_unless_another_is_named": {"strain_%": [-2.0, -1.0, 0.0, 1.0, 2.0], "stress_GPa": [-3.0, -1.44, 0.0, 1.37, 2.76], "volume_change_per_unit_strain": 0.57, "lowest_form": {"plane": ["(0 1 0)", "(0 1 0)", null, "(0 0 1)", "(0 0 1)"], "mean_distance_from_As_to_its_4_nearest_Ni_Å": [2.4, 2.406, 2.41, 2.416, 2.42], "mean_distance_from_an_empty_site_of_Si_to_its_neighbours_Å": [2.438, 2.444, 2.45, 2.458, 2.462]}, "saddle": {"plane": ["(1 0 0)", "(1 0 0)", null, "(0 0 1)", "(0 0 1)"], "mean_distance_from_As_to_its_4_nearest_Ni_Å": [2.401, 2.406, 2.411, 2.417, 2.424], "mean_distance_from_an_empty_site_of_Si_to_its_neighbours_less_any_that_has_left_its_site_Å": [2.431, 2.44, 2.45, 2.459, 2.468]}, "barrier_eV": [1.309, 1.316, 1.317, 1.325, 1.321]}, "uniaxial_stress_along_[1 0 0]_unless_another_is_named": {"strain_%": [-1.0, 0.0, 1.0], "stress_GPa": [-0.8, 0.0, 0.81], "volume_change_per_unit_strain": 0.17, "lowest_form": {"direction": ["[0 0 1]", null, "[1 0 0]"], "mean_distance_from_As_to_its_4_nearest_Ni_Å": [2.409, 2.41, 2.412], "mean_distance_from_an_empty_site_of_Si_to_its_neighbours_Å": [2.449, 2.45, 2.453]}, "saddle": {"direction": ["[0 0 1]", null, "[1 0 0]"], "mean_distance_from_As_to_its_4_nearest_Ni_Å": [2.41, 2.411, 2.413], "mean_distance_from_an_empty_site_of_Si_to_its_neighbours_less_any_that_has_left_its_site_Å": [2.45, 2.45, 2.45]}, "barrier_eV": [1.335, 1.317, 1.306]}}, "run_times": ["PBEsol relaxation and search for lower states of the perfect supercell, in the DFT code (96 atoms): 49 s on 16 vCPUs (AMD EPYC).", "PBEsol relaxation and search for lower states, in the DFT code (95 atoms): 243 s on 16 vCPUs (AMD EPYC).", "PBEsol relaxations and searches for lower states under strain of the perfect supercell, in the DFT code, 6 runs (96 atoms): 61 to 179 s each on 16 vCPUs (AMD EPYC).", "PBEsol relaxations and searches for lower states under strain, in the DFT code, 3 runs (95 atoms): 375 to 803 s each on 16 vCPUs (AMD EPYC).", "PBEsol saddle search, in the DFT code (95 atoms): 225 s on 16 vCPUs (AMD EPYC).", "PBEsol saddle search and search for lower states, in the DFT code (95 atoms): 380 s on 16 vCPUs (AMD EPYC).", "PBEsol saddle searches and searches for lower states under strain, in the DFT code, in which at least one calculation stopped for want of memory, 3 runs (95 atoms): 412 to 768 s each on 16 vCPUs (AMD EPYC).", "PBEsol saddle searches and searches for lower states under strain, in the DFT code, 3 runs (95 atoms): 484 to 1,227 s each on 32 vCPUs (AMD EPYC).", "r²SCAN relaxation and search for lower states of the perfect supercell, in the DFT code (96 atoms): 98 s on 16 vCPUs (AMD EPYC).", "r²SCAN relaxation and search for lower states, in the DFT code (95 atoms): 510 s on 16 vCPUs (AMD EPYC).", "r²SCAN saddle search and search for lower states, in the DFT code, in which at least one calculation stopped for want of memory (95 atoms): 591 s on 16 vCPUs (AMD EPYC).", "r²SCAN saddle search and search for lower states, in the DFT code (95 atoms): 608 s on 32 vCPUs (AMD EPYC).", "RPBE relaxation and search for lower states of the perfect supercell, in the DFT code (96 atoms): 31 s on 16 vCPUs (AMD EPYC).", "RPBE relaxation and search for lower states, in the DFT code (95 atoms): 216 s on 16 vCPUs (AMD EPYC).", "RPBE saddle search and search for lower states, in the DFT code, in which at least one calculation stopped for want of memory (95 atoms): 541 s on 16 vCPUs (AMD EPYC).", "RPBE saddle search and search for lower states, in the DFT code (95 atoms): 273 s on 32 vCPUs (AMD EPYC)."]}